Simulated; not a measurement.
{"formula": "RhPS4", "space_group": "P-1", "property": "band gap under pressure", "method": {"name": "r²SCAN+rVV10, from cells of slightly less and more volume with the shape and atoms relaxed, at 0 K", "program": "dft", "known_error": "In our tests of r²SCAN on nine mostly stiff crystals without moments, the gap's dE/d ln V was on average 1.0 eV from the measured one and its dE/dP 7 meV per GPa, though a soft crystal's error per GPa can be many times that."}, "notes": ["Its molecules, chains or layers are only weakly bound to one another, so the modulus, and any slope per GPa, is rough.", "The remaining notes are on the crystal's structure and ground state.", "The gap in r²SCAN+rVV10 is typically 20 to 30% too narrow, by our tests."], "caution": "Some of these results are doubtful; see the notes after them.", "structure": {"cell": {"a": 5.853, "b": 6.547, "c": 6.853, "alpha": 94.74, "beta": 100.21, "gamma": 89.03}, "sites": [["Rh", "2i", 0.2281, 0.3879, 0.3859], ["P", "2i", 0.2944, 0.7308, 0.7339], ["S", "2i", 0.0581, 0.7283, 0.912], ["S", "2i", 0.0698, 0.7214, 0.457], ["S", "2i", 0.4329, 0.0853, 0.2534], ["S", "2i", 0.4613, 0.4455, 0.711]], "relaxed_in": "r²SCAN+rVV10", "starting_structure": "a calculated one from the Open Quantum Materials Database"}, "values": {"gap_slope_with_pressure_meV_per_GPa": -59.2, "gap_slope_with_log_volume_eV": 0.93, "least_direct_gap_slope_with_log_volume_eV": 0.72, "hydrostatic_bulk_modulus_GPa": 15.7}, "ground_state": {"method": "r²SCAN+rVV10", "program": "dft", "energy_above_hull_meV_per_atom": 81, "band_gap_eV": 1.34, "magnetic_order": "none"}, "notes_on_the_results": {"notes": ["With 2% less and more volume (steps of 0.02 in ln V), and the shape and atoms relaxed, the pressure changes by +0.35 and −0.28 GPa, which is a bulk modulus of 15.7 GPa. Each 1% of volume changes a by 0.06%, b by 0.49% and c by 0.52%, and the angles too.", "The r²SCAN+rVV10 gap changes by −18 meV when squeezed and by +19 meV when stretched, so dE/d ln V is 0.93 eV and dE/dP is −59.2 meV per GPa.", "The least direct gap changes by −14 meV when squeezed and by +15 meV when stretched, so its dE/d ln V is 0.72 eV and its dE/dP is −46.0 meV per GPa.", "A slope of under 1 eV in the volume is within the method's error, so even its sign is unsure.", "The remaining notes are on the crystal's structure and ground state.", "The crystal lies 81 meV per atom above another structure of this formula, one from our own calculations in space group C2/m."]}, "run_times": {"this_property": ["r²SCAN+rVV10 relaxation in a fixed cell, 11 runs (12 atoms, 160 k-points): from 14 s (1 step) to 38 s (5 steps) on 16 vCPUs, summing to 4.1 min.", "r²SCAN+rVV10 single point with band energies, 3 runs (12 atoms, 36 k-points, bands at 72 k-points): 7 to 11 s each on 16 vCPUs (Intel Xeon), summing to 28 s.", "Together these used 73 vCPU-minutes."]}}